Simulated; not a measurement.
{"formula": "Ba3(PO4)2", "space_group": "R-3m", "property": "point defect", "of": {"defect": "O vacancy", "site": ["O", "18h", 0.1501, 0.8499, 0.5674]}, "method": {"name": "HSE06 supercell at one k-point, with the atoms held where r²SCAN left them after a search in PBEsol, and corrected for its size", "program": "VASP 6.6.1, with our DFT code for the band gap and the permittivities, and pydefect 0.10.1 for the correction", "known_error": "Seven anion vacancies' levels were 0.5 eV from measured ones on average."}, "notes": ["Only the nearest neighbours are listed, so longer bonds may be left out.", "The remaining notes are on the crystal's structure and ground state.", "The gap in r²SCAN is typically 20 to 30% too narrow, by our tests."], "caution": "Some of these results are doubtful; see the notes after them.", "values": {"host_band_gap_eV": 7.0, "stable_charges": [2, 0], "further_charges_may_be_stable": true, "transition_levels": [{"charges": "+2/0", "above_valence_band_eV": 3.12, "below_conduction_band_eV": 3.88}]}, "structure": {"cell": {"a": 5.613, "c": 21.063}, "sites": [["Ba", "3a", 0, 0, 0], ["Ba", "6c", 0, 0, 0.2088], ["P", "6c", 0, 0, 0.4075], ["O", "6c", 0, 0, 0.3345], ["O", "18h", 0.1501, 0.8499, 0.5674]], "relaxed_in": "r²SCAN", "starting_structure": "a measured one from the Crystallography Open Database"}, "ground_state": {"method": "r²SCAN", "program": "our DFT code", "energy_above_hull_meV_per_atom": 0, "magnetic_order": "none"}, "notes_on_the_results": {"notes": ["Charges from +2 to −4 were calculated, in a supercell of 52 atoms whose images lie 9.6 Å apart. There, at one mean-value k-point, away from Γ, VASP relaxed 17 defect structures with PBEsol, and then, with r²SCAN, the best at each charge that the defect held. A relaxation stops, often at its first step in the second functional, once it is predicted to gain under 4 meV more in the first or 8 meV in the second, and that gain is counted. One that runs out of steps may have up to 50 meV left. The size correction (after Kumagai and Oba) uses a static permittivity of 9.8 to 15.7 by axis. Of two sites it is on the one that is lowest at a charge of +2, by 0.76 eV in PBEsol. Its other charges were started only there, and on another site its levels may differ.", "VASP then ran HSE06 on seven of the defect's structures and on the perfect cell, with the atoms held. Those are the states that were stable in r²SCAN or might become so, and the hybrid hasn't tested any other charge. The valence-band top is the perfect cell's highest level, moved by r²SCAN's step from its k-point to the true top, and the gap of 7.0 eV is HSE06's by our DFT code.", "The study in r²SCAN has these doubts. A charge more negative than −2 would be unusual for this defect, and isn't counted. Whether a charge more negative than 0 is stable isn't known, since that turns on an energy that this method can't give. The hybrid ran only on its structures, so a level beside a charge of −4 isn't settled here either.", "As the Fermi level rises through the gap, the defect's charge seems to go from +2 to 0, then −4. (+2/0) lies 3.12 eV above the valence-band top and 3.88 eV below the conduction-band bottom. It takes more than one electron at once (negative U), and there the charge +1 lies 0.51 eV higher. (0/−4) isn't settled, and came out 6.32 eV above the valence-band top and 0.68 eV below the conduction-band bottom. It takes more than one electron at once (negative U), and there the charge −1 lies 0.35 eV higher, −2 lies 0.52 eV higher and −3 lies 0.67 eV higher.", "Counting from the valence-band top, the study from r²SCAN's energies, in the same gap, has (+2/0) at 2.98 eV; (0/−4) at 6.31 eV. Not all of that study's levels are settled.", "At a charge of +2, one O atom nearby moves 1.0 Å towards the site, and then has 2 P at 1.66 to 1.73 Å, while one other O atom moves 0.9 Å towards the site. At a charge of 0, its nearest P (at first 1.55 Å away) moves about 0.1 Å inwards. At a charge of −4, one O atom nearby moves 1.7 Å away from the site, and then has 1 P at 1.75 Å and 1 Ba at 2.54 Å.", "At a charge of −4 the defect has more electrons than its kind usually holds. The extra electrons may be trapped on the host's atoms beside it, and no run shows whether they would be lower if trapped far away.", "HSE06 often makes so wide a gap too narrow, by a few tenths of an eV or, in the widest, by over 2 eV, so levels may lie further from one edge or both than is given, and one just inside the true gap may be missed."]}, "run_times": {"this_property": ["Our DFT code, r²SCAN single point (13 atoms, 4×4×4 k-mesh): 9 s on 4 vCPUs (AMD EPYC).", "Our DFT code, HSE06 single point with band energies (13 atoms, 36 k-points, bands at 4 k-points): 43 s on 16 vCPUs (AMD EPYC).", "Our DFT code, r²SCAN single point with band energies (13 atoms, 108 k-points, bands at 4 k-points): 7 s on 4 vCPUs (AMD EPYC).", "Our DFT code, r²SCAN DFPT Γ-point phonons, permittivity and Born charges with their ground state (13 atoms, 4×4×4 k-mesh, further k-points of its own for the field's response): 19 s on 16 vCPUs (AMD EPYC).", "pydefect, finite-size charge corrections, 26 runs: 2 to 3 s each on 4 vCPUs (AMD EPYC), summing to 57 s.", "Its runs, timed or not, include those on the perfect crystal, and the semilocal search for the defect's structures."]}}